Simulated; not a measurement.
{"formula": "ZrWFe4", "space_group": "F-43m", "property": "magnetic ground state among collinear orders", "method": {"name": "r²SCAN", "program": "dft", "known_error": "On metals of V to Ni other than oxides and halides in our tests, it told rightly whether a magnet has a net moment or is an antiferromagnet in 82 of 96, made strong magnets' net moments 14% too large on average, and gave moments to 13 of 22 that have no magnetic order. Its competing phases and elements may have used any of our builds. Put on one zero, their energies agreed within 0.13 meV per atom in nine of ten, but about one magnetic run in fifty ended in another state."}, "notes": ["The moments are spins alone, and a site's is that within a sphere whose radius is about 0.4 of its atom's shortest bond.", "The values with spin–orbit coupling rest on a further run, with no atom moved and the spins started along c. All the others leave it out.", "The polarisation is averaged over about 0.1 eV.", "Moments that are too large can reverse the polarisation's sign, as they do in iron.", "r²SCAN puts the magnetic metals Cr, Fe and Co too low in energy beside many of their compounds, so one that has been made can seem unstable, most of all where that element is among its competing phases.", "In our tests r²SCAN made most magnetic metals' net moments too large, a few by over half. A weak moment can be several times too large, and even a large one may not be real."], "caution": "Some of these results are doubtful; see the notes after them.", "structure": {"cell": {"a": 6.929}, "sites": [["Zr", "4a", 0, 0, 0], ["W", "4c", 0.25, 0.25, 0.25], ["Fe", "16e", 0.6243, 0.6243, 0.6243]], "relaxed_in": "r²SCAN", "starting_structure": "a calculated one from the Alexandria database"}, "values": {"magnetic_order": "ferromagnetic", "kind_of_order_is_decided_in_this_method": true, "net_moment_μB_per_formula_unit": 9.27, "magnetisation_T": 1.3, "site_moments_μB": {"Zr": -0.27, "W": 0.08, "Fe": 2.54}, "spin_polarisation_at_fermi_level_percent": 43, "with_spin_orbit": {"sizes_of_spin_moments_μB": {"Zr": 0.28, "Fe": 2.54}, "net_spin_moment_μB_per_formula_unit": 9.24}, "without_it_on_the_same_k_points": {"sizes_of_spin_moments_μB": {"Zr": 0.27, "Fe": 2.54}, "net_spin_moment_μB_per_formula_unit": 9.3}, "list_of_orders": [{"order": "parallel spins", "energy_meV_per_magnetic_atom": 0}, {"order": "spins opposed in half of the Fe–Fe pairs at 2.44 Å and none at 2.46 Å", "energy_meV_per_magnetic_atom": 18.8}, {"order": "spins opposed in none of the Fe–Fe pairs at 2.44 Å and half at 2.46 Å", "energy_meV_per_magnetic_atom": 67}, {"order": "spins opposed in 2/3 of the Fe–Fe pairs at 2.44 Å and none at 2.46 Å", "energy_meV_per_magnetic_atom": 86}]}, "ground_state": {"method": "r²SCAN", "program": "dft", "energy_above_hull_meV_per_atom": 159}, "notes_on_the_results": {"notes": ["By their coarse meshes of k-points, the list's energies can be several meV off.", "The opposed moments on Zr are too small to count in the order's name, and over 0.5 μB they would make it ferrimagnetic.", "This is the lowest state found from eight collinear starts. The list's distances and energies, per Fe, are from rougher runs with fewer k-points, on the structure relaxed from parallel spins. With the two compared states relaxed and with the full k-points, the best other state lies 16.1 meV per Fe higher. The list leaves out further states, from +145 up."]}}